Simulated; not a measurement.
{"formula": "C12H30N4O4", "space_group": "P-1", "property": "relaxed structure and formation energy", "method": {"name": "r²SCAN+rVV10", "program": "dft", "known_error": "On molecular and organic crystals with hydrogen in our tests, none with a Hubbard U, it put 14 formation energies 0.1 eV per atom below their measured enthalpies, and made volumes 5% too small, on average. Its competing phases and elements may have used any of our builds. Put on one zero, their energies agreed within 0.13 meV per atom in nine of ten, but about one magnetic run in fifty ended in another state."}, "notes": ["The hull is built from a list of measured and predicted phases of these elements, in the same method. Most of those were relaxed by a learned potential and then loosely by DFT, which in a few left the potential's cell as it was.", "The formation energy leaves out zero-point energy, which matters with so much hydrogen, and in our tests those of compounds rich in N–H bonds lay 0.06 to 0.19 eV per atom below their measured enthalpies.", "The cohesive energy is relative to free atoms, and not to free molecules.", "An organic compound can lie far above the hull and still keep, since its bonds change only over high barriers.", "The groups are judged by their atoms' distances, and leave out bonds to metals.", "A label such as C1 counts that element's sites, in the structure's order.", "The formation energy is relative to graphite, H₂ molecules, O₂ molecules and N₂ molecules.", "Our list of phases has no other structure of this formula, so none was compared.", "In a crystal of molecules, the gap in r²SCAN+rVV10 was typically 35 to 45% narrower than by G₀W₀ in our tests."], "structure": {"cell": {"a": 5.107, "b": 7.256, "c": 10.709, "alpha": 97.44, "beta": 95.41, "gamma": 103.64}, "sites": [["C", "2i", 0.0092, 0.2496, 0.0959], ["C", "2i", 0.0885, 0.4487, 0.7919], ["C", "2i", 0.1077, 0.9467, 0.9848], ["C", "2i", 0.2058, 0.6425, 0.8758], ["C", "2i", 0.3057, 0.3455, 0.7613], ["C", "2i", 0.4258, 0.212, 0.4129], ["H", "2i", 0.0173, 0.5305, 0.2971], ["H", "2i", 0.0633, 0.6426, 0.1617], ["H", "2i", 0.1156, 0.2323, 0.1857], ["H", "2i", 0.1633, 0.3363, 0.0479], ["H", "2i", 0.184, 0.2046, 0.5895], ["H", "2i", 0.2207, 0.9319, 0.0738], ["H", "2i", 0.1553, 0.7363, 0.5772], ["H", "2i", 0.1807, 0.9572, 0.3289], ["H", "2i", 0.2575, 0.0335, 0.9348], ["H", "2i", 0.3109, 0.6222, 0.9653], ["H", "2i", 0.2843, 0.5484, 0.509], ["H", "2i", 0.3615, 0.7309, 0.8297], ["H", "2i", 0.3989, 0.3079, 0.8476], ["H", "2i", 0.4672, 0.4385, 0.7209], ["H", "2i", 0.4698, 0.0296, 0.6675], ["O", "2i", 0.1968, 0.1692, 0.6751], ["O", "2i", 0.2317, 0.2819, 0.4446], ["N", "2i", 0.3159, 0.687, 0.5519], ["N", "2i", 0.3769, 0.0364, 0.3444]], "relaxed_in": "r²SCAN+rVV10", "before_relaxation": {"source": "a measured one from the Crystallography Open Database", "space_group": "P-1", "cell": {"a": 5.19, "b": 7.404, "c": 11.262, "alpha": 99.47, "beta": 96.75, "gamma": 101.27}, "sites": [["C", "2i", 0.0091, 0.2467, 0.096], ["C", "2i", 0.086, 0.4537, 0.7901], ["C", "2i", 0.1029, 0.9432, 0.9857], ["C", "2i", 0.1984, 0.6412, 0.8764], ["C", "2i", 0.295, 0.3451, 0.7621], ["C", "2i", 0.4223, 0.2125, 0.4148], ["H", "2i", 0.0013, 0.524, 0.2855], ["H", "2i", 0.0471, 0.6212, 0.1738], ["H", "2i", 0.0995, 0.2286, 0.1721], ["H", "2i", 0.1403, 0.3186, 0.0574], ["H", "2i", 0.1831, 0.2005, 0.605], ["H", "2i", 0.1938, 0.9248, 0.0617], ["H", "2i", 0.2008, 0.7407, 0.5789], ["H", "2i", 0.2147, 0.9732, 0.3303], ["H", "2i", 0.2341, 0.0149, 0.9469], ["H", "2i", 0.2838, 0.6185, 0.9522], ["H", "2i", 0.2925, 0.5787, 0.5138], ["H", "2i", 0.3335, 0.715, 0.8407], ["H", "2i", 0.3723, 0.3139, 0.8367], ["H", "2i", 0.4355, 0.4239, 0.7322], ["H", "2i", 0.4951, 0.0085, 0.6721], ["O", "2i", 0.1926, 0.1759, 0.6735], ["O", "2i", 0.2347, 0.2832, 0.4478], ["N", "2i", 0.3276, 0.691, 0.5559], ["N", "2i", 0.375, 0.0385, 0.35]]}}, "values": {"formation_energy_eV_per_atom": -0.382, "energy_above_hull_meV_per_atom": 61, "cohesive_energy_eV_per_atom": 4.25, "band_gap_eV": 5.97, "gap_is_direct": false, "least_direct_gap_eV": 6.04, "density_g_per_cm3": 1.29, "volume_Å3_per_atom": 7.58, "magnetic_order": "none", "covalent_groups_of_non_metals_per_formula_unit": {"C10H22O2": 1, "CH4N2O": 2}, "dimensions_of_bonding": 0, "is_polar": false, "nearest_neighbours_Å": {"H–O": 0.98, "H–N": 1.01, "C–H": 1.09, "C–O": 1.27}, "neighbours": {"C1, C2, C3 and C4": "2 H at 1.10 Å (106 to 107° apart) and 2 C at 1.51 to 1.52 Å (C–C–C 112 to 113°)", "C5": "2 H at 1.09 and 1.10 Å (108° apart), 1 O at 1.43 Å and 1 C at 1.51 Å (O–C–C 112°)", "C6": "1 O at 1.27 Å and 2 N at 1.34 Å", "H1, H2, H3, H4, H6, H9, H10, H12, H13 and H14": "1 C at 1.09 to 1.10 Å", "H5": "1 O at 0.98 Å, facing 1 O at 1.74 Å (O–H···O 169°)", "H7, H8, H11 and H15": "1 N at 1.01 to 1.02 Å, facing 1 O at 1.91 to 1.94 Å (N–H···O 150 to 174°)", "O1": "1 H at 0.98 Å and 1 C at 1.43 Å", "O2": "1 C at 1.27 Å", "N1 and N2": "2 H at 1.01 to 1.02 Å (119 to 120° apart) and 1 C at 1.34 Å"}, "lowest_mixture_of_other_formulas": [{"formula": "NH3·H2O", "space_group": "Pbca", "share_of_atoms": 0.56, "formation_energy_eV_per_atom": -0.675}, {"formula": "CH4", "space_group": "I-43m", "share_of_atoms": 0.25, "formation_energy_eV_per_atom": -0.258, "structure_is_from": "the Materials Project"}, {"formula": "C", "share_of_atoms": 0.19}], "energy_above_that_mixture_meV_per_atom": 61}, "measured": ["Measured at 298 K: a = 5.190 Å, b = 7.404 Å, c = 11.262 Å, α = 99.47°, β = 96.75° and γ = 101.27° (New Journal of Chemistry, 2011; COD 7052664). The relaxed volume is 8.3% smaller. In the measured cell, the relaxed fractional coordinates put every atom but H within 0.07 Å of its measured place, and every H within 0.24 Å. A measured place of H is often rough, above all where it was found with X-rays, which hardly see H and put it too near the atom that it is bonded to."], "notes_on_the_results": {"notes": ["DFT reaches this structure both by itself and after a learned potential has taken the relaxation's first steps. No distortion of lower symmetry was looked for, except any that an order of spins or orbitals brings, so the crystal may be unstable against one.", "Its volume ends 8% smaller than in the measured structure from which it began. The calculation leaves out thermal and zero-point expansion.", "The strongest bonds, judged by their lengths, form separate C₁₀H₂₂O₂ and CH₄ON₂ groups, and the shortest contact between those is H–O at 1.74 Å. Between atoms other than H it is O–O at 2.71 Å.", "No moments survive from a start with parallel spins.", "The band gap is indirect, from a point near k = (0.41, 0.33, −0.48) to the zone-boundary point k = (0, 0, 0.5). The least direct gap lies at a point near k = (−0.06, 0.15, 0.38). Here k is in the reciprocal axes of the conventional cell."]}, "run_times": {"relaxation_and_ground_state": ["The learned potential PET-MAD, first guess at the structure, which DFT may not use (50 atoms): 29 s on 4 vCPUs (Intel Xeon).", "r²SCAN+rVV10 single point, 2 runs (50 atoms, 24 k-points, spin-polarised): 10 s each on 16 vCPUs (AMD EPYC).", "r²SCAN+rVV10 relaxation, 5 runs (50 atoms): from 6 s (16 k-points, 2 steps) to 20 s (24 k-points, 13 steps) on 16 vCPUs, summing to 70 s.", "r²SCAN+rVV10 single point with band energies, 4 runs (50 atoms, 30 k-points): from 8 s (bands at 15 k-points) to 18 s (bands at 132 k-points) on 16 vCPUs (AMD EPYC), summing to 49 s.", "Together these used 39 vCPU-minutes."]}}